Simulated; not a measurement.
{"stack_from_the_bottom_up": "Mo(110) | about 5 Å of melt-quenched TaN | Mo(110)", "subject": "The electrical resistance and the adhesion of a thin melt-quenched film between two conductors, as at the floor of a via in a chip's wiring.", "series": ["Conductors on both sides of about 5 Å of melt-quenched TaN (what changes is the conductor)", "Films of melt-quenched TaN between two crystals of Mo(110) (what changes is the film's thickness)"], "method": {"structure": "Plane-wave PAW r²SCAN in our DFT code, at 0 K, with a smooth cutoff centred on 510 eV and no spin–orbit coupling. The slab has 156 atoms and 84 Å², with vacuum beyond it and a dipole correction. Its crystals share one plane lattice, at which each bulk was relaxed along the normal. Each lead's outer planes keep that bulk's spacing, and the upper ones move as one block. The rest was relaxed with 10 k-points in the plane and 0.2 eV of Gaussian smearing, without spin.", "search": "The film's atoms were placed at random and heated to 5250 K between frozen leads, at a chosen density, on the learned potential PET-MAD-XS. It was cooled at once or within up to 7 ps (with every mass set to 40 u), and then briefly warmed to 700 K with the leads and its thickness free. Of 45 such quenches, PET-MAD picked the lowest that kept both leads whole and were nowhere much ordered, or else the least ordered. r²SCAN relaxed 3, which can order one further, and its lowest is given. So they're small samples of a very fast quench, chosen against order, and neither the film's lowest form nor a deposited film.", "resistance": "Landauer transmission at zero bias between two semi-infinite perfect crystals, from plane-wave PAW DFT in our DFT code, in r²SCAN, PBEsol and LAK (the meta-GGA of Lebeda, Aschebrock and Kümmel), all on one structure. The junction's potential comes from a slab of 276 atoms, with about 15 Å or more of each crystal, k-points that span 38 Å or more, a Gaussian smearing of 0.1 eV and no search for lower electronic states. Each crystal's potential comes from a bulk run of its own. The plane waves fade out smoothly around 510 eV in r²SCAN, 480 eV in PBEsol and 570 eV in LAK. The conductance per area, G, is averaged over the electrons' energies at 300 K, with the atoms at rest, and is summed over 62 inequivalent k-points in r²SCAN, on a fixed mesh of 12×10. With G₁ and G₂ the perfect crystals' ballistic conductances, the specific resistance is 1/G − (1/G₁ + 1/G₂)/2, a formula that takes the arriving electrons' directions to be randomised. 1 fΩ m² is 10⁻¹⁵ Ω m².", "adhesion": "The stack is parted at the weakest rigid cut that was found, which may run through the film, along one of its faces or just inside a lead. The rigid work of separation leaves each half's atoms as they were. The potentials ranked 66 partings, and r²SCAN their best 3. The relaxed work is the same cut's, and is lowered by any energy that the quenched film frees by rearranging, so that cut or another may relax to much less. The whole film is also parted rigidly from each lead, which strips off any of its light atoms that have bonded to that lead, and can leave one with no neighbour. Each half keeps the stack's plane lattice, and for the relaxed work was shaken and relaxed by r²SCAN, with no search for reconstructions. The energies are single points with 22 k-points and 0.15 eV of smearing, extrapolated to none, each with a search for lower electronic states, which tries other magnetic orders in r²SCAN only. PBEsol and RPBE use r²SCAN's structures, scaled evenly to their own mean volume of the two leads."}, "checks_and_errors": {"resistance": "This method missed its lab check. On sharp joins of 27 pairs of elemental metals, the main method differed from the resistances measured in cold, mostly sputtered multilayers by a factor of 1.8 on average, with 16 too high, and several off by over threefold. A magnet counted by a quarter of the sum of its two spins' resistances. Without the 4 pairs that mix most in those samples the mean factor was 1.6. Where two pairs' measurements differ by over 75%, it ordered them rightly 83% of the time. Through a layer of h-BN it was many orders of magnitude under the one measurement, whose transferred sheet may not have been in clean contact. We found no usable measurement for a conducting liner, a residue or a compound's join. As a second code, SIESTA with TBtrans repeated 88 of our smaller junctions in PBEsol, on the same structures and by the same formula. Of those, 53 had a liner or residue, and 81 were drawn at random. It gave no result on 2 more. It hadn't finished 2 more. Our DFT code's whole resistance differed from SIESTA's by a median 1.9%, and by at most 17%.", "adhesion": "Works of adhesion missed our lab check, on 12 similar pairs, nearly all with Cu. Clean cells at 0 K differed from the measurements, most of which were made hot, by 99% of their size on average (10 too high).", "our_tests_of_these_stacks": "In 12 stacks without a quenched film, longer leads with refined k-points moved the resistance by under 4%, but by 9% through graphene, and in eight denser k-points moved the work by under 1%. The other samples show how much the arrangement matters. No wider repeat or slower quench was tried.", "limits": "Each sample is one small periodic patch, whose atoms are at rest. Semilocal functionals can make an oxide or a nitride conduct too well."}, "layers_in_r²SCAN": {"lower Mo": {"crystal": "bcc", "surface_cells": 12, "principal_strains_in_the_plane_percent": [0.0, 0.0], "strain_along_the_normal_percent": 0.0}, "TaN": {"atoms": {"Ta": 18, "N": 18}, "atoms_per_nm2": 42.7, "range_of_their_heights_A": 4.88}, "upper Mo": {"crystal": "bcc", "surface_cells": 12, "principal_strains_in_the_plane_percent": [0.0, 0.0], "strain_along_the_normal_percent": 0.0, "least_angle_between_its_closest_rows_and_those_of_the_crystal_below_deg": 0}}, "resistance": {"by_method": {"r²SCAN": {"specific_resistance_fOhm_m2": 2.49, "conductance_per_fOhm_m2": 0.298, "perfect_crystal's_ballistic_conductance_per_fOhm_m2": 1.16, "percent_of_channels_reflected": 74.3, "change_in_the_resistance_on_every_other_k_point_percent": 1.4}, "PBEsol": {"specific_resistance_fOhm_m2": 2.29, "conductance_per_fOhm_m2": 0.3199, "perfect_crystal's_ballistic_conductance_per_fOhm_m2": 1.2, "percent_of_channels_reflected": 73.3, "change_in_the_resistance_on_every_other_k_point_percent": 1.0}, "LAK": {"specific_resistance_fOhm_m2": 2.68, "conductance_per_fOhm_m2": 0.2799, "perfect_crystal's_ballistic_conductance_per_fOhm_m2": 1.12, "percent_of_channels_reflected": 74.9, "change_in_the_resistance_on_every_other_k_point_percent": 1.0}}, "range_across_methods_as_percent_of_their_mean": 15.5, "what_it_adds_to_a_via_of_10_by_10_nm_in_r²SCAN_ohm": 24.9}, "adhesion": {"the weakest cut": {"rigid_work_of_separation_J_m2": {"r²SCAN": 5.84, "PBEsol": 6.05, "RPBE": 4.98}, "relaxed_work_of_separation_J_m2": {"r²SCAN": 4.58, "PBEsol": 4.91, "RPBE": 3.85}, "where": "The cut parts the whole film cleanly from the upper lead.", "work_functions_of_the_relaxed_faces_in_r²SCAN_eV": {"lower half": 4.42, "upper half": 4.54}}, "lower Mo | TaN": {"rigid_work_of_parting_the_whole_film_from_that_lead_J_m2": {"r²SCAN": 6.41, "PBEsol": 6.58, "RPBE": 5.45}}, "TaN | upper Mo": {"rigid_work_of_parting_the_whole_film_from_that_lead_J_m2": {"r²SCAN": 5.84, "PBEsol": 6.05, "RPBE": 4.98}}}, "other_samples": [{"r²SCAN_energy_over_the_given_form_J_m2": 0.648, "r²SCAN_specific_resistance_fOhm_m2": 2.62, "r²SCAN_rigid_work_of_separation_J_m2": 5.36, "r²SCAN_relaxed_work_of_separation_J_m2": 3.21, "notes": ["The film is disordered, apart from any layering.", "The cut leaves 10 Ta + 9 N of the film below it and 9 N + 8 Ta above.", "As the halves relaxed, 20 of the film's 36 atoms moved by over 0.5 Å, and the furthest went 2.0 Å."]}, {"r²SCAN_energy_over_the_given_form_J_m2": 0.694, "r²SCAN_specific_resistance_fOhm_m2": 2.26, "r²SCAN_rigid_work_of_separation_J_m2": 5.31, "r²SCAN_relaxed_work_of_separation_J_m2": 3.79, "notes": ["The film is disordered, apart from any layering.", "The cut leaves 18 Ta + 16 N of the film below it and 2 N above.", "As the halves relaxed, 5 of the film's 36 atoms moved by over 0.5 Å, and the furthest went 1.1 Å."]}], "with_copper_for_comparison": {"Cu(111) | about 5 Å of melt-quenched TaN | Cu(111)": {"specific_resistance_fOhm_m2": {"r²SCAN": 2.07, "PBEsol": 1.98, "LAK": 2.16}, "rigid_work_of_separation_J_m2": {"r²SCAN": 2.69, "PBEsol": 2.87, "RPBE": 1.98}, "notes": ["The cut parts the whole film cleanly from the upper lead."]}}, "bonds_and_charges_in_r²SCAN": {"TaN": {"its_atoms": {"Ta": {"atoms": 18, "mean_bader_charge_e": 1.4}, "N": {"atoms": 18, "mean_bader_charge_e": -1.66}}, "their_neighbours": {"N-N": {"shortest_A": 2.57}, "N-Mo": {"shortest_A": 2.02, "within_2.59_A": {"for_each_atom": 1.5, "mean_A": 2.14}}, "N-Ta": {"shortest_A": 2.01, "within_2.59_A": {"for_each_atom": 3.7, "mean_A": 2.16}}, "Ta-N": {"shortest_A": 2.01, "within_2.59_A": {"for_each_atom": 3.7, "mean_A": 2.16}}, "Ta-Mo": {"shortest_A": 2.67, "within_3.48_A": {"for_each_atom": 3.5, "mean_A": 3.02}}, "Ta-Ta": {"shortest_A": 2.73, "within_3.48_A": {"for_each_atom": 7.2, "mean_A": 3.1}}}, "the_leads'_atoms_that_it_touches_beyond_that_range": {"Mo": {"atoms": 24, "mean_bader_charge_e": 0.17}}}, "the leads' deeper relaxed planes": {"lower Mo": {"Mo": {"atoms": 24, "mean_bader_charge_e": 0.02}}, "upper Mo": {"Mo": {"atoms": 24, "mean_bader_charge_e": 0.02}}}, "net_bader_charge_e_per_nm2": {"lower Mo": 3.3, "TaN": -5.4, "upper Mo": 2.1}}, "notes": ["The film is disordered, apart from any layering: in its most ordered slice of 16 heavy atoms, the strongest Bragg peak off the normal has 0.75 of a lattice's amplitude, against 0.62 for random places.", "Of its 18 N atoms, the lower lead bonds to 5 and the upper to 4. So its formula is only what was put in, and its own metal has less N to itself than in bulk TaN.", "As the halves relaxed, 5 of the film's 36 atoms moved by over 0.5 Å, and the furthest went 1.5 Å.", "r²SCAN found moments of up to 0.3 μB in the rigid lower half, counting the slab's far faces. The other methods' single points lost them, so those moments may be an artefact of r²SCAN."], "structure": {"about": "The relaxed slab. Its first 24 atoms and its next 24 are perfect crystal, which the lower and the upper lead continue.", "cell_A": [[8.9117, 0.0, 0.0], [-4.4559, 9.4523, 0.0], [0.0, 0.0, 39.0]], "atoms_A": [["Mo", 4.456, 3.151, 8.728], ["Mo", 6.684, 1.575, 8.728], ["Mo", 0.0, 0.0, 8.728], ["Mo", -2.228, 7.877, 8.728], ["Mo", 0.0, 6.302, 8.728], ["Mo", 2.228, 4.726, 8.728], ["Mo", 2.228, 1.575, 8.728], ["Mo", 4.456, 0.0, 8.728], ["Mo", 2.228, 7.877, 8.728], ["Mo", 4.456, 6.302, 8.728], ["Mo", -2.228, 4.726, 8.728], ["Mo", 0.0, 3.151, 8.728], ["Mo", 4.456, 1.575, 6.5], ["Mo", 6.684, 0.0, 6.5], ["Mo", 4.456, 7.877, 6.5], ["Mo", -2.228, 6.302, 6.5], ["Mo", 0.0, 4.726, 6.5], ["Mo", 2.228, 3.151, 6.5], ["Mo", 2.228, 0.0, 6.5], ["Mo", 0.0, 7.877, 6.5], ["Mo", 2.228, 6.302, 6.5], ["Mo", 4.456, 4.726, 6.5], ["Mo", 6.684, 3.151, 6.5], ["Mo", 0.0, 1.575, 6.5], ["Mo", 3.572, 7.961, 29.523], ["Mo", 5.8, 6.386, 29.523], ["Mo", -0.884, 4.81, 29.523], ["Mo", 1.344, 3.235, 29.523], ["Mo", 3.572, 1.66, 29.523], ["Mo", 5.8, 0.084, 29.523], ["Mo", 1.344, 6.386, 29.523], ["Mo", 3.572, 4.81, 29.523], ["Mo", 5.8, 3.235, 29.523], ["Mo", 8.028, 1.66, 29.523], ["Mo", 1.344, 0.084, 29.523], ["Mo", -0.884, 7.961, 29.523], ["Mo", 8.028, 0.084, 31.751], ["Mo", -3.112, 7.961, 31.751], ["Mo", -0.884, 6.386, 31.751], ["Mo", 1.344, 4.81, 31.751], ["Mo", 3.572, 3.235, 31.751], ["Mo", 5.8, 1.66, 31.751], ["Mo", 1.344, 7.961, 31.751], ["Mo", 3.572, 6.386, 31.751], ["Mo", 5.8, 4.81, 31.751], ["Mo", -0.884, 3.235, 31.751], ["Mo", 1.344, 1.66, 31.751], ["Mo", 3.572, 0.084, 31.751], ["Mo", 4.355, 7.842, 15.321], ["Mo", -2.215, 6.372, 15.47], ["Mo", -0.041, 4.663, 15.542], ["Mo", 2.331, 3.138, 15.397], ["Mo", 4.387, 1.451, 15.607], ["Mo", 2.28, 9.439, 15.373], ["Mo", 2.202, 6.224, 15.464], ["Mo", 4.493, 4.731, 15.18], ["Mo", 6.647, 3.202, 15.483], ["Mo", -0.022, 1.654, 15.577], ["Mo", 2.108, -0.009, 15.468], ["Mo", 0.056, 7.901, 15.392], ["Mo", 4.463, 6.315, 13.144], ["Mo", -2.181, 4.716, 13.156], ["Mo", 0.0, 3.142, 13.228], ["Mo", 2.22, 1.571, 13.203], ["Mo", 4.434, 0.015, 13.206], ["Mo", 2.19, 7.879, 13.157], ["Mo", 2.199, 4.726, 13.169], ["Mo", 4.474, 3.127, 13.181], ["Mo", 6.684, 1.566, 13.227], ["Mo", 0.002, -0.003, 13.206], ["Mo", -2.216, 7.883, 13.171], ["Mo", -0.002, 6.291, 13.201], ["Mo", 4.455, 4.723, 10.948], ["Mo", 6.691, 3.153, 10.961], ["Mo", -0.005, 1.582, 10.966], ["Mo", 2.224, 0.002, 10.962], ["Mo", -0.006, 7.877, 10.952], ["Mo", 2.227, 6.303, 10.95], ["Mo", 2.226, 3.145, 10.971], ["Mo", 4.459, 1.563, 10.944], ["Mo", 6.684, 0.008, 10.975], ["Mo", 4.456, 7.889, 10.945], ["Mo", -2.222, 6.304, 10.952], ["Mo", 0.005, 4.727, 10.953], ["Mo", 3.672, 3.227, 22.918], ["Mo", 5.769, 1.566, 22.711], ["Mo", 8.165, 0.099, 22.941], ["Mo", -3.207, 7.92, 22.963], ["Mo", -0.853, 6.348, 22.721], ["Mo", 1.404, 4.902, 22.841], ["Mo", 1.326, 1.731, 22.717], ["Mo", -0.921, 9.385, 22.711], ["Mo", 1.35, 7.956, 22.757], ["Mo", 3.561, 6.383, 22.854], ["Mo", 5.753, 4.805, 22.878], ["Mo", -0.932, 3.297, 22.783], ["Mo", 3.564, 4.81, 25.083], ["Mo", 5.833, 3.226, 25.064], ["Mo", 8.03, 1.655, 25.053], ["Mo", 1.389, 0.106, 25.071], ["Mo", -0.88, 7.977, 25.057], ["Mo", 1.322, 6.396, 25.075], ["Mo", 1.333, 3.238, 25.041], ["Mo", 3.577, 1.658, 25.021], ["Mo", 5.799, 0.087, 25.034], ["Mo", 3.54, 7.956, 25.099], ["Mo", 5.814, 6.377, 25.091], ["Mo", -0.887, 4.815, 25.071], ["Mo", 3.576, 6.383, 27.302], ["Mo", 5.799, 4.806, 27.302], ["Mo", -0.878, 3.235, 27.3], ["Mo", 1.346, 1.664, 27.286], ["Mo", 3.581, 0.079, 27.294], ["Mo", 1.336, 7.961, 27.293], ["Mo", 1.342, 4.811, 27.294], ["Mo", 3.572, 3.229, 27.281], ["Mo", 5.792, 1.653, 27.28], ["Mo", 8.031, 0.085, 27.29], ["Mo", -3.114, 7.963, 27.296], ["Mo", -0.885, 6.386, 27.3], ["Ta", 1.842, 1.661, 17.89], ["N", 0.674, 9.424, 16.877], ["Ta", 7.98, 1.289, 20.413], ["Ta", 5.261, 0.101, 20.016], ["Ta", 5.937, 3.329, 20.55], ["Ta", 1.815, 7.847, 17.733], ["Ta", 3.26, 4.914, 20.414], ["Ta", 6.599, 1.554, 17.736], ["N", 5.117, 4.858, 19.299], ["N", 2.712, 9.374, 18.98], ["N", -1.263, 2.979, 19.12], ["N", 2.23, 9.412, 21.524], ["N", -1.726, 7.889, 21.446], ["Ta", -1.191, 8.311, 17.847], ["Ta", 4.525, 8.971, 17.791], ["N", 3.097, 4.736, 16.643], ["Ta", -1.638, 4.715, 18.116], ["N", 2.284, 6.367, 19.185], ["Ta", -2.974, 9.327, 20.532], ["Ta", 3.224, 7.811, 20.443], ["N", -1.499, 4.823, 21.275], ["N", 2.622, 3.364, 18.94], ["N", 2.129, 3.431, 21.508], ["N", 3.145, 0.311, 19.236], ["Ta", 0.329, 3.715, 20.461], ["N", -2.972, 7.814, 16.749], ["Ta", 1.493, 4.806, 17.921], ["N", 5.885, 4.837, 16.662], ["Ta", 4.477, 3.602, 17.773], ["Ta", -2.996, 6.371, 20.516], ["N", 5.018, 7.818, 19.407], ["N", -1.441, 6.569, 18.978], ["Ta", 3.338, 2.045, 20.442], ["Ta", 0.254, 6.551, 20.134], ["N", 5.048, 2.029, 19.093], ["N", 0.781, 3.121, 16.808]]}, "run_times": ["r²SCAN relaxation of a bulk crystal, in our DFT code (1 atoms): 5 s on 8 vCPUs (AMD EPYC).", "r²SCAN relaxation of the bulk crystals on their common plane lattice, in our DFT code (1 atoms): 9 s on 8 vCPUs (AMD EPYC).", "melting and quenching of the film with the learned potentials PET-MAD-XS and PET-MAD (156 atoms): 1,143 s on 16 vCPUs (AMD EPYC).", "r²SCAN relaxation of the stack, in our DFT code, 3 runs (156 atoms): 50 to 76 s each on one H200.", "r²SCAN single point, in our DFT code, 24 runs (60 to 156 atoms): 35 to 318 s each on one H200.", "search for the weakest rigid cut with the learned potentials PET-MAD-XS and PET-MAD, 3 runs (156 atoms): 64 to 92 s each on 16 vCPUs (AMD EPYC, Intel Xeon).", "r²SCAN single point, in our DFT code (36 atoms): 550 s on 16 vCPUs (AMD EPYC).", "r²SCAN relaxation of one of the parted halves, in our DFT code, 6 runs (60 to 96 atoms): 9 to 35 s each on one H200.", "PBEsol relaxation of a bulk crystal, in our DFT code (1 atoms): 5 s on 8 vCPUs (AMD EPYC).", "PBEsol single point, in our DFT code, 7 runs (60 to 156 atoms): 17 to 55 s each on one H200.", "RPBE relaxation of a bulk crystal, in our DFT code (1 atoms): 5 s on 8 vCPUs (AMD EPYC).", "RPBE single point, in our DFT code, 7 runs (60 to 156 atoms): 18 to 61 s each on one H200.", "r²SCAN transmission in our DFT code, 3 runs (276 atoms): 153 to 156 s each on one H200.", "PBEsol transmission in our DFT code (276 atoms): 142 s on one H200.", "LAK transmission in our DFT code (276 atoms): 191 s on one H200."]}